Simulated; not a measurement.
{"formula": "KLaGeS4", "space_group": "P2_1", "property": "Seebeck coefficient against doping and temperature", "of": {"carriers": "holes"}, "method": {"name": "Boltzmann equation at a constant relaxation time, on r²SCAN's bands with spin–orbit coupling and without rVV10", "program": "The DFT code and BoltzTraP2 26.3.1", "known_error": "In our only tests with gaps over 1 eV in r²SCAN, on three oxides and TiCoSb, whose gaps reach 2.2 eV, it fell short of all 14 measured coefficients, typically by a third."}, "notes": ["BoltzTraP2 interpolated the bands from 391 k-points that symmetry leaves distinct, and misses further points near the edges by about 1 meV.", "Each mass is that of one parabolic band with as many holes and the same conductivity or Seebeck coefficient.", "While one sign of carrier conducts, the coefficient depends on how the relaxation time changes with energy, and not on its length. The second set of values has scattering in proportion to the density of states, which in doped crystals missed measurements by more, nearly always falling short, and sometimes had the wrong sign.", "The highest power factor is sought among the dopings of 10¹⁷ to 10²¹ per cm³ that give the coefficient the carriers' own sign, and leave the Fermi level within 0.5 eV of the gap.", "Doping only moves the Fermi level in the static crystal's bands, which is crude at 10²¹ per cm³. Phonon drag and polarons are left out, and whether the crystal can be so doped or so heated isn't calculated.", "The remaining notes are on the crystal's structure and ground state.", "The gap in r²SCAN+rVV10 is typically 20 to 30% too narrow, by our tests."], "caution": "Some of these results are doubtful; see the notes after them.", "values": {"net_doping_per_cm3": [1e+18, 1e+19, 1e+20, 1e+21], "seebeck_coefficient_microvolt_per_K": {"300 K": [577, 379, 186, 29], "600 K": [642, 444, 246, 60], "900 K": [681, 483, 285, 98]}, "seebeck_coefficient_with_scattering_by_density_of_states_microvolt_per_K": {"300 K": [537, 340, 159, 28], "600 K": [616, 418, 223, 40], "900 K": [654, 455, 258, 62]}, "seebeck_coefficient_by_axis_microvolt_per_K": {"best conducting": {"300 K": [578, 380, 187, 32], "600 K": [643, 445, 248, 60], "900 K": [680, 482, 284, 93]}, "second": {"300 K": [574, 376, 182, -16], "600 K": [628, 430, 231, 55], "900 K": [682, 484, 287, 136]}, "third": {"300 K": [511, 313, 120, 23], "600 K": [612, 415, 228, 227], "900 K": [792, 596, 413, 307]}}, "conductivity_over_relaxation_time_1e18_per_ohm_m_s": {"300 K": [0.035, 0.35, 3.3, 24], "600 K": [0.029, 0.29, 2.8, 20], "900 K": [0.023, 0.23, 2.3, 17]}, "conductivity_over_relaxation_time_by_axis_1e18_per_ohm_m_s": {"best conducting": {"300 K": [0.095, 0.95, 9.2, 67], "600 K": [0.081, 0.81, 7.9, 58], "900 K": [0.065, 0.65, 6.3, 46]}, "second": {"300 K": [0.0077, 0.076, 0.74, 3.4], "600 K": [0.006, 0.06, 0.58, 3.2], "900 K": [0.0046, 0.046, 0.44, 3.1]}, "third": {"300 K": [0.0011, 0.011, 0.081, 0.2], "600 K": [0.00059, 0.0058, 0.051, 0.33], "900 K": [0.00055, 0.0055, 0.053, 0.59]}}, "fermi_level_below_the_valence_band_top_eV": {"300 K": [-0.11, -0.05, 0.02, 0.18], "600 K": [-0.28, -0.16, -0.03, 0.17], "900 K": [-0.46, -0.29, -0.1, 0.13]}, "conductivity_mass_in_electron_masses": {"300 K": [0.81, 0.82, 0.84, 1.2], "600 K": [0.96, 0.96, 0.99, 1.4], "900 K": [1.2, 1.2, 1.2, 1.7]}, "seebeck_mass_in_electron_masses": {"300 K": [1.9, 1.9, 1.8, 0.97], "600 K": [1.6, 1.6, 1.5, 1.0], "900 K": [1.4, 1.4, 1.4, 1.2]}, "highest_power_factor_over_relaxation_time_1e10_W_per_m_K2_s": {"300 K": 12, "600 K": 19, "900 K": 23}, "doping_at_that_power_factor_per_cm3": {"300 K": 1e+20, "600 K": 2e+20, "900 K": 3e+20}, "seebeck_coefficient_at_that_power_factor_microvolt_per_K": {"300 K": 168, "600 K": 182, "900 K": 188}, "gap_of_these_bands_eV": 2.75}, "structure": {"cell": {"a": 6.664, "b": 6.704, "c": 8.609, "beta": 107.6}, "sites": [["K", "2a", 0.2311, 0, 0.4347], ["La", "2a", 0.2674, 0.0132, 0.9451], ["Ge", "2a", 0.2837, 0.4869, 0.1884], ["S", "2a", 0.0865, 0.4844, 0.3496], ["S", "2a", 0.0912, 0.4485, 0.9292], ["S", "2a", 0.481, 0.7438, 0.7661], ["S", "2a", 0.4853, 0.7549, 0.2217]], "relaxed_in": "r²SCAN+rVV10", "starting_structure": "a calculated one from the Materials Project"}, "ground_state": {"method": "r²SCAN+rVV10", "program": "dft", "energy_above_hull_meV_per_atom": 0, "magnetic_order": "none"}, "notes_on_the_results": {"notes": ["The bands have a gap of 2.75 eV, against a gap of 2.76 eV without spin–orbit coupling. r²SCAN puts empty f bands too low and filled ones too high, so these results would be unreliable if the narrow f bands of La lay near a band edge, which this calculation doesn't tell.", "Within 0.3 eV of their top, the valence bands have maxima at Γ (one valley) and at the zone-boundary point k = (0.5, 0, −0.5) (one valley, 0.29 eV lower). Here k is in the reciprocal axes of the conventional cell. Valleys with a barrier of under 15 meV between them count as one.", "The values without an axis are for grains of all orientations side by side. In so low a symmetry the axes are the conductivity's principal ones, which are found anew at each doping and temperature. It can conduct under 5% as well along the third as it does at best, so the coefficient there is of little use."]}, "run_times": {"this_property": ["r²SCAN single point (14 atoms, 24 k-points): 15 s on 4 vCPUs (AMD EPYC).", "r²SCAN single point (14 atoms, 120 k-points): 12 s on 16 vCPUs (AMD EPYC).", "r²SCAN single point with band energies, 2 runs (14 atoms, 24 k-points): 12 s (bands at 44 k-points) and 20 s (bands at 85 k-points) on 16 vCPUs (AMD EPYC).", "r²SCAN single point with band energies (14 atoms, 24 k-points, bands at 20 k-points): 21 s on 4 vCPUs (AMD EPYC).", "r²SCAN+SOC single point with band energies, 3 runs (14 atoms, 24 k-points): from 73 s (bands at 39 k-points) to 2.7 min (bands at 252 k-points) on 16 vCPUs (Intel Xeon), summing to 5.9 min.", "BoltzTraP2, band interpolation and Boltzmann transport (14 atoms, 46 bands, 391 irreducible k-points): 6 s on 4 vCPUs (AMD EPYC).", "BoltzTraP2, band interpolation and search for valleys (14 atoms, 46 bands, 391 irreducible k-points): 2 s on 4 vCPUs (AMD EPYC).", "Together these used 1.8 vCPU-hours."]}}